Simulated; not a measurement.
{"formula": "ZrSiSb", "space_group": "P4/nmm", "property": "Bader charges", "method": {"name": "r²SCAN, with Bader's analysis of the density", "program": "our DFT code", "known_error": "In our tests on over 100 crystals, our DFT code's and VASP's mean charges of an element differed by 0.01 e in the median, and by about 0.3 e at most, in perchlorates, where our DFT code's match a calculation with all the electrons."}, "notes": ["A Bader charge is not an oxidation state: in a salt it's usually smaller, and in an alloy it also counts how the atoms share the space.", "Our own script averages the atoms' charges, and gives any maximum of the density on a bond between two like atoms of a non-metal or metalloid to those atoms.", "Electrons between the atoms, as in an electride, count as an atom's unless the density has a maximum there.", "The values leave out spin–orbit coupling."], "structure": {"origin_choice": 2, "cell": {"a": 3.749, "c": 8.699}, "sites": [["Zr", "2c", 0.25, 0.25, 0.2434], ["Si", "2a", 0.75, 0.25, 0], ["Sb", "2c", 0.25, 0.25, 0.6083]], "relaxed_in": "r²SCAN", "starting_structure": "a calculated one from the Alexandria database"}, "values": {"mean_charges_e": {"Zr": 1.45, "Si": -0.67, "Sb": -0.78}, "mean_basin_volumes_Å3": {"Zr": 14.6, "Si": 19.8, "Sb": 26.8}}, "ground_state": {"method": "r²SCAN", "program": "our DFT code", "energy_above_hull_meV_per_atom": 21, "magnetic_order": "none"}, "run_times": {"this_property": ["Our DFT code, r²SCAN single point with Bader charges (6 atoms, 726 k-points): 12 s on 4 vCPUs (AMD EPYC)."]}}